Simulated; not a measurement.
{"formula": "BaAu6Al", "space_group": "P4/mmm", "property": "electric field gradients and quadrupole couplings", "method": {"name": "r²SCAN", "program": "dft", "known_error": "These runs use's own PAW data, which differ from the ground state's."}, "notes": ["The gradients are for atoms at rest. Vzz is the tensor's principal value of largest size. A coupling is the size of eQVzz/h, for the isotope's tabulated quadrupole moment Q (Stone, IAEA, INDC(NDS)-0833, 2021). A site's number counts its element's sites in the structure's order.", "Spin–orbit coupling is left out, which can move the gradients at and beside Au. In our tests it moved some heavy elements' by next to nothing, and Bi's in Bi₂Se₃ by over half."], "caution": "Some of these results are doubtful; see the notes after them.", "structure": {"cell": {"a": 4.303, "c": 9.416}, "sites": [["Ba", "1a", 0, 0, 0], ["Au", "2h", 0.5, 0.5, 0.1443], ["Au", "4i", 0, 0.5, 0.3438], ["Al", "1b", 0, 0, 0.5]], "relaxed_in": "r²SCAN", "starting_structure": "a calculated one from the Alexandria database"}, "values": {"sites": {"Ba": {"Vzz_1e21_V_per_m2": 3.8, "asymmetry": 0.0, "isotope": "137Ba", "quadrupole_coupling_size_MHz": 21.7, "highest_NQR_line_MHz": 10.8}, "Au1": {"Vzz_1e21_V_per_m2": -30.8, "asymmetry": 0.0, "Vzz_axis": "along c (towards a neighbouring Au)", "isotope": "197Au", "quadrupole_coupling_size_MHz": 407, "highest_NQR_line_MHz": 204}, "Au2": {"Vzz_1e21_V_per_m2": -6.44, "asymmetry": 0.44, "Vzz_axis": "at right angles to c", "isotope": "197Au", "quadrupole_coupling_size_MHz": 85.2, "highest_NQR_line_MHz": 44.0}, "Al": {"Vzz_1e21_V_per_m2": 0.05, "asymmetry": 0.0, "isotope": "27Al", "quadrupole_coupling_size_MHz": 0.163, "highest_NQR_line_MHz": 0.049}}}, "ground_state": {"method": "r²SCAN", "program": "dft", "energy_above_hull_meV_per_atom": 87, "magnetic_order": "none"}, "notes_on_the_results": {"notes": ["By Löwdin's projections in the DFT code, Au1's d orbitals hold 9.73 electrons, and dxy + dx²−y² − (dxz + dyz)/2 − dz² is +0.01, with z along the axis of Vzz; Au2's d orbitals hold 9.72 electrons, and dxy + dx²−y² − (dxz + dyz)/2 − dz² is −0.07, with z along the axis of Vzz. These counts move charge from anions to cations, so they compare only between sites with like neighbours, and to about 0.03 electron. A positive imbalance makes Vzz more positive, but uneven p orbitals, which aren't counted, often outweigh it.", "The gradient at Au1 and Au2 is less sure than the known error says. Those of linear gold(I) were 11 to 38% too small, and those of square-planar gold(III) up to 1.9 mm/s off, most of all where the measured one is near zero.", "At Ba and Al, a coarser mesh of k-points may change the gradient by up to a quarter, or by 0.04 × 10²¹ V/m² where it is small.", "The remaining notes are on the crystal's structure and ground state.", "Another structure of this formula, one from Alexandria in space group R-3m, lies 36 meV per atom below the crystal."]}, "run_times": {"this_property": ["r²SCAN single point with electric field gradients (8 atoms, 2,352 k-points): 40 s on 4 vCPUs (Intel Xeon).", "r²SCAN single point with electric field gradients on a coarser k-mesh as a check (8 atoms, 1,152 k-points): 38 s on 4 vCPUs (Intel Xeon).", "r²SCAN single point (8 atoms, 512 k-points): 41 s on 4 vCPUs (Intel Xeon).", "Together these used 7.9 vCPU-minutes."]}}